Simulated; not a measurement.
{"formula": "KTl2VSe4", "space_group": "I-42m", "property": "relaxed structure and formation energy", "method": {"name": "r²SCAN+rVV10", "program": "our DFT code"}, "notes": ["A learned potential took the relaxation's first steps, and DFT finished it. No distortion of lower symmetry was looked for, except any that an order of spins or orbitals brings, so the crystal may be unstable against one.", "The values with spin–orbit coupling rest on a further run, with no atom moved. All the others leave it out. In our tests on six compounds, our DFT code and VASP differed by 0.01 eV per atom on average in the coupling's effect on the formation energy.", "The hull is built from a list of measured and predicted phases of these elements, in the same method. Most of those were relaxed by a learned potential and then loosely by DFT, which in a few left the potential's cell as it was.", "In our tests the cohesive energies of 22 transition metals missed by 0.4 eV per atom on average, and a compound carries its elements' errors in proportion.", "Without spin–orbit coupling, which lowers free atoms of Tl, Pb, Bi and Po, the cohesive energy is too high.", "The formation energy is relative to bcc K, hcp Tl, bcc V and trigonal Se.", "Our list of phases has no other structure of this formula, so none was compared.", "The gap in r²SCAN+rVV10 is typically 20 to 30% too narrow, by our tests."], "values": {"formation_energy_eV_per_atom": -0.835, "energy_above_hull_meV_per_atom": 4, "cohesive_energy_eV_per_atom": 3.51, "band_gap_eV": 1.64, "gap_is_direct": true, "least_direct_gap_eV": 1.64, "density_g_per_cm3": 5.81, "volume_Å3_per_atom": 29.11, "magnetic_order": "none", "formation_energy_with_spin_orbit_eV_per_atom": -0.803, "band_gap_with_spin_orbit_eV": 1.61, "least_direct_gap_with_spin_orbit_eV": 1.61, "dimensions_of_bonding": 3, "is_polar": false, "nearest_neighbours_Å": {"V–Se": 2.28, "Tl–Se": 3.11, "K–Se": 3.28}, "neighbours": {"K": "8 Se (4 at 3.28 and 4 at 3.76 Å) and 4 Tl at 3.85 Å [KSe₈ triangular dodecahedron]", "Tl": "4 Se at 3.11 Å, 2 K at 3.85 Å and 2 V at 3.85 Å", "V": "4 Se at 2.28 Å [VSe₄ tetrahedron]", "Se": "1 V at 2.28 Å, 2 Tl at 3.11 Å and 2 K at 3.28 and 3.76 Å"}, "shortest_distances_of_other_pairs_Å": {"K–V": 3.92, "Tl–Tl": 3.92}, "lowest_mixture_of_other_formulas": [{"formula": "Tl3VSe4", "space_group": "I-43m", "share_of_atoms": 0.667, "formation_energy_eV_per_atom": -0.632, "structure_is_from": "the Materials Project"}, {"formula": "K3VSe4", "space_group": "Pnma", "share_of_atoms": 0.333, "formation_energy_eV_per_atom": -1.254, "structure_is_from": "Alexandria"}], "energy_above_that_mixture_meV_per_atom": 4}, "structure": {"cell": {"a": 7.705, "c": 7.847}, "sites": [["K", "2a", 0, 0, 0], ["Tl", "4c", 0, 0.5, 0], ["V", "2b", 0, 0, 0.5], ["Se", "8i", 0.1749, 0.1749, 0.3395]], "relaxed_in": "r²SCAN+rVV10", "before_relaxation": {"source": "a calculated one from the Open Quantum Materials Database", "space_group": "I-42m", "cell": {"a": 7.847, "c": 8.124}, "sites": [["K", "2a", 0, 0, 0], ["Tl", "4c", 0, 0.5, 0], ["V", "2b", 0, 0, 0.5], ["Se", "8i", 0.1729, 0.1729, 0.3439]]}}, "notes_on_the_results": {"notes": ["Through its 4 Se, Tl shares edges with 2 V, and corners with 4 Tl (Tl–Se–Tl 122°). Through its 4 Se, V shares edges with 4 Tl. That count leaves out K.", "No moments survive from a start with parallel spins.", "The band gap is direct, at the zone-boundary point k = (0.5, 0.5, 0). Here k is in the reciprocal axes of the conventional cell."], "on_the_method": {"known_error": "On compounds with a large volume per atom in our tests, it missed measured formation enthalpies by 0.06 eV per atom and volumes by 1.7% on average. Its competing phases and elements may have used any of our builds. Put on one zero, their energies agreed within 0.13 meV per atom in nine of ten, but about one magnetic run in fifty ended in another state."}}, "run_times": {"relaxation_and_ground_state": ["The learned potential PET-OMat, first guess at the structure, which DFT may not use (8 atoms): 12 s on 4 vCPUs (AMD EPYC).", "Our DFT code, r²SCAN+rVV10 single point, 3 runs (8 atoms): from 5 s (3×3×3 k-mesh) to 20 s (192 k-points) on 4 vCPUs, summing to 36 s.", "Our DFT code, r²SCAN+rVV10 relaxation (8 atoms, 32 k-points, 5 steps): 27 s on 4 vCPUs (Intel Xeon).", "Our DFT code, r²SCAN+rVV10 single point with band energies, 2 runs (8 atoms, 45 k-points): 13 s (bands at 4 k-points) and 18 s (bands at 34 k-points) on 4 vCPUs (Intel Xeon).", "Our DFT code, r²SCAN+rVV10+SOC single point with band energies (8 atoms, 3×3×3 k-mesh, bands at 8 k-points): 18 s on 4 vCPUs (Intel Xeon).", "Together these used 8.3 vCPU-minutes."]}}